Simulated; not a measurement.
{"formula": "Fe2Co3Pt3", "space_group": "Pmmm", "property": "magnetic ground state among collinear orders", "method": {"name": "r²SCAN", "program": "dft", "known_error": "On metals of V to Ni other than oxides and halides in our tests, it told rightly whether a magnet has a net moment or is an antiferromagnet in 82 of 96, made strong magnets' net moments 14% too large on average, and gave moments to 13 of 22 that have no magnetic order. Its competing phases and elements may have used any of our builds. Put on one zero, their energies agreed within 0.13 meV per atom in nine of ten, but about one magnetic run in fifty ended in another state."}, "notes": ["The moments are spins alone, and a site's is that within a sphere whose radius is about 0.4 of its atom's shortest bond.", "A label such as Co1 counts that element's sites, in the structure's order.", "The values with spin–orbit coupling rest on a further run, with no atom moved and the spins started along c. All the others leave it out.", "Moments that are too large can reverse the polarisation's sign, as they do in iron.", "r²SCAN puts the magnetic metals Cr, Fe and Co too low in energy beside many of their compounds, so one that has been made can seem unstable, most of all where that element is among its competing phases.", "In our tests r²SCAN made most magnetic metals' net moments too large, a few by over half. A weak moment can be several times too large, and even a large one may not be real."], "caution": "Some of these results are doubtful; see the notes after them.", "structure": {"cell": {"a": 3.644, "b": 3.777, "c": 7.602}, "sites": [["Fe", "2q", 0, 0, 0.2404], ["Co", "1b", 0.5, 0, 0], ["Co", "1e", 0, 0.5, 0], ["Co", "1g", 0, 0.5, 0.5], ["Pt", "1d", 0.5, 0, 0.5], ["Pt", "2t", 0.5, 0.5, 0.241]], "relaxed_in": "r²SCAN", "starting_structure": "a calculated one from the Alexandria database"}, "values": {"magnetic_order": "ferromagnetic", "kind_of_order_is_decided_in_this_method": true, "net_moment_μB_per_formula_unit": 13.17, "magnetisation_T": 1.47, "site_moments_μB": {"Fe": 3.28, "Co1": 1.95, "Co2": 2.12, "Co3": 2.07, "Pt1": 0.4, "Pt2": 0.35}, "spin_polarisation_at_fermi_level_percent": -49, "with_spin_orbit": {"sizes_of_spin_moments_μB": {"Fe": 3.28, "Co": {"from": 1.96, "to": 2.12}, "Pt": 0.37}, "net_spin_moment_μB_per_formula_unit": 13.23}, "without_it_on_the_same_k_points": {"sizes_of_spin_moments_μB": {"Fe": 3.29, "Co": {"from": 1.97, "to": 2.13}, "Pt": 0.38}, "net_spin_moment_μB_per_formula_unit": 13.32}, "list_of_orders": [{"order": "parallel spins", "energy_meV_per_magnetic_atom": 0}, {"order": "spins opposed in none of the Co1–Fe pairs at 2.58 Å, none of the Co1–Co2 pairs at 2.62 Å and half of the Co3–Fe pairs at 2.73 Å", "energy_meV_per_magnetic_atom": 67}, {"order": "spins opposed in none of the Co1–Fe pairs at 2.58 Å, none of the Co1–Co2 pairs at 2.62 Å and all of the Co3–Fe pairs at 2.73 Å", "energy_meV_per_magnetic_atom": 88}, {"order": "spins opposed in all of the Co1–Fe pairs at 2.58 Å, all of the Co1–Co2 pairs at 2.62 Å and none of the Co3–Fe pairs at 2.73 Å", "energy_meV_per_magnetic_atom": 151}, {"order": "Co opposed to Fe (spins opposed in all of the Co1–Fe pairs at 2.58 Å, none of the Co1–Co2 pairs at 2.62 Å and all of the Co3–Fe pairs at 2.73 Å) (1.4 to 1.7 μB on Co)", "energy_meV_per_magnetic_atom": 356}]}, "ground_state": {"method": "r²SCAN", "program": "dft", "energy_above_hull_meV_per_atom": 34}, "notes_on_the_results": {"notes": ["By their coarse meshes of k-points, the list's energies can be several meV off.", "The polarisation is averaged over about 0.1 eV, and is negative since it favours the minority spin.", "This is the lowest state found from 28 collinear starts. The list's distances and energies, per Fe or Co atom, are from rougher runs with fewer k-points, on the structure relaxed from parallel spins. With the two compared states relaxed and with the full k-points, the best other state lies 58 meV per Fe or Co atom higher. The list leaves out further states, from +107 up."]}}